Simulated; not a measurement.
{"formula": "CeMnGe", "space_group": "P4/nmm", "property": "electric field gradients and quadrupole couplings", "method": {"name": "r²SCAN", "program": "dft", "known_error": "In our tests on 74 crystals, none a known magnet or with a U, 83 quadrupole couplings lay typically 10% from the measured ones, but small ones can be far off, and in four salts with nearly degenerate d orbitals Fe's Mössbauer splittings were mostly 1.6 to 3 times too large."}, "notes": ["The gradients are for atoms at rest. Vzz is the tensor's principal value of largest size. A coupling is the size of eQVzz/h, for the isotope's tabulated quadrupole moment Q (Stone, IAEA, INDC(NDS)-0833, 2021).", "Spin–orbit coupling is left out, which can move the gradients at and beside Ce. In our tests it moved some heavy elements' by next to nothing, and Bi's in Bi₂Se₃ by over half.", "The gradients are those of the magnetic state, whose order, uneven filling of the orbitals or slight distortion can give a site a gradient or an asymmetry that the structure's symmetry forbids. Where it makes a site's atoms differ, the largest is given. An NQR line leaves out the hyperfine field of that order, which would split it.", "The remaining notes are on the crystal's structure and ground state.", "r²SCAN leaves the 4f electron of trivalent Ce at the Fermi level, which can make an insulator a metal. A partly filled 4f shell has several states in r²SCAN, and a calculation can end in one that is up to 0.1 eV per atom above the lowest.", "r²SCAN can give a metal moments that are too large, or that the real one lacks, and can choose the wrong order.", "r²SCAN's large moments on Mn made several metals' volumes over 5% too large in our tests."], "caution": "Some of these results are doubtful; see the notes after them.", "values": {"sites": {"Ce": {"Vzz_1e21_V_per_m2": null}, "Mn": {"Vzz_1e21_V_per_m2": -0.42, "asymmetry": 0.63, "Vzz_axis": "along c", "isotope": "55Mn", "quadrupole_coupling_size_MHz": 3.38, "highest_NQR_line_MHz": 0.952}, "Ge": {"Vzz_1e21_V_per_m2": 2.76, "asymmetry": 0.0, "isotope": "73Ge", "quadrupole_coupling_size_MHz": 13.1, "highest_NQR_line_MHz": 2.18}}}, "structure": {"origin_choice": 2, "cell": {"a": 4.205, "c": 7.432}, "sites": [["Ce", "2c", 0.25, 0.25, 0.3401], ["Mn", "2a", 0.75, 0.25, 0], ["Ge", "2c", 0.25, 0.25, 0.7895]], "relaxed_in": "r²SCAN", "starting_structure": "a calculated one from the Materials Project"}, "ground_state": {"method": "r²SCAN", "program": "dft", "energy_above_hull_meV_per_atom": 0, "magnetic_order": "antiferromagnetic"}, "notes_on_the_results": {"notes": ["In 10²¹ V/m², Vzz comes out as +5.1 (asymmetry 0.08) at Ce. That isn't given as a value, since the f shell may be partly filled, and this calculation can't be relied on for which of its orbitals are filled.", "By Löwdin's projections, Mn's d orbitals hold 5.52 electrons, and dxy + dx²−y² − (dxz + dyz)/2 − dz² is −0.04, with z along the axis of Vzz. These counts move charge from anions to cations, so they compare only between sites with like neighbours, and to about 0.03 electron. A positive imbalance makes Vzz more positive, but uneven p orbitals, which aren't counted, often outweigh it.", "At Ge, a coarser mesh of k-points may change the gradient by up to a quarter, or by 0.04 × 10²¹ V/m² where it is small.", "The remaining notes are on the crystal's structure and ground state.", "In its magnetic order, a distortion strains the crystal by up to 0.7% and shifts atoms by up to 0.03 Å, which is averaged out in the structure that is given."]}, "run_times": {"this_property": ["r²SCAN single point with electric field gradients, 2 runs (12 atoms, spin-polarised): 56 s (360 k-points) and 1.9 min (726 k-points) on 16 vCPUs (AMD EPYC).", "r²SCAN single point (12 atoms, 324 k-points, spin-polarised): 60 s on 16 vCPUs (AMD EPYC).", "Together these used 61 vCPU-minutes."]}}